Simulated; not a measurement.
{"formula": "CdZn3O4", "space_group": "Pmn2_1", "property": "refractive index and optical absorption", "method": {"name": "r²SCAN by independent particles, moved to HSE06's gap, without excitons, local fields, phonons or spin–orbit coupling", "program": "dft", "known_error": "In our tests on 54 crystals with direct gaps over 1.2 eV, it missed the refractive index measured below the gap by 3% on average, while Abbe numbers were about a quarter too high, and absorption near the edge was often only half the measured."}, "notes": ["The onsets share the error of HSE06's gap. In our tests on 31 oxides and halides of Zn, Cd, Ga, In, Ge, Sn or Sb, HSE06's gap was nearly always narrower than the measured one, by 0.55 eV on average.", "The remaining notes are on the crystal's structure and ground state.", "The gap of an oxide of Zn, Cd, In or tetravalent Sn in r²SCAN is often half the real one."], "caution": "Some of these results are doubtful; see the notes after them.", "values": {"refractive_index_at_long_wavelengths": 2.04, "electronic_permittivity": 4.15, "refractive_index_at_589_nm": 2.38, "refractive_index_at_589_nm_by_polarisation": {"along a": 2.37, "along b": 2.37, "along c": 2.41}, "birefringence_at_long_wavelengths": 0.006, "birefringence_at_589_nm": 0.042, "abbe_number": null, "onset_of_direct_absorption_at_1_per_μm_eV": 2.0, "onset_above_band_gap_eV": 0.01, "onset_of_direct_absorption_at_10_per_μm_eV": 2.59, "direct_absorption_at_589_nm_per_μm": 3.9, "efficiency_of_an_ideal_solar_cell_0.5_μm_thick_by_direct_absorption_percent": 22.5}, "structure": {"cell": {"a": 6.656, "b": 5.757, "c": 5.339}, "sites": [["Cd", "2a", 0, 0.1636, 0], ["Zn", "2a", 0, 0.8225, 0.4986], ["Zn", "4b", 0.2485, 0.3361, 0.5005], ["O", "2a", 0, 0.1584, 0.5831], ["O", "2a", 0, 0.8025, 0.1291], ["O", "4b", 0.2325, 0.6544, 0.632]], "relaxed_in": "r²SCAN", "starting_structure": "a calculated one from the Alexandria database"}, "ground_state": {"method": "r²SCAN", "program": "dft", "energy_above_hull_meV_per_atom": 25, "magnetic_order": "none"}, "notes_on_the_results": {"notes": ["Every transition is moved up by 1.20 eV, which makes the least direct gap 1.99 eV, as in HSE06. That is also its band gap.", "The transition across r²SCAN's least direct gap, at Γ, is allowed: its Kane energy 2|p|²/m is 2.9 eV, as a mean over polarisations (4.4 along a, 4.3 along b and 0.00 along c). That is summed over the 2 transitions within about 0.03 eV of the lowest. Another strong transition lies only 0.11 eV higher, and isn't counted.", "Some polarisation reaches 1 per μm at 1.99 eV, and at 2.10 eV all of them do, a spread of 0.11 eV. By axis, it is first reached at 1.99 eV along a, 2.00 eV along b and 2.10 eV along c.", "Up to 9 eV, the mean ε₂, smoothed, has a peak of 1.6 at 2.7 eV.", "Light of 589 nm lies above the direct gap, so the index there is the real part of a complex one, which we haven't tested and which can change fast with the wavelength. The mean index doesn't rise from 656 nm to 486, where it is 2.24 and 2.17, so it has no Abbe number.", "Sunlight (AM1.5G) offers 14.8 mA/cm² above the band gap of 1.99 eV, of which a film 500 nm thick on a mirror, with no reflection at its front, absorbs 14.5. With only the radiative loss of a perfect absorber with that gap, a film's efficiency would be 22.5%. That is as uncertain as the absorption near the edge.", "The shift exceeds the gap that it corrects, so the strength of the absorption near the edge is uncertain.", "The remaining notes are on the crystal's structure and ground state.", "Learned potentials relaxed some other structures of this formula and put them higher, and DFT didn't calculate them, so one may still be lower."]}, "run_times": {"this_property": ["HSE06 single point (16 atoms, 90 k-points): 70 s on 16 vCPUs (AMD EPYC).", "r²SCAN single point with independent-particle optics, 2 runs (16 atoms, 160 k-points): 42 s (1 k-point for the optics, 21 empty bands) and 16 min (46 empty bands) on 4 vCPUs (AMD EPYC).", "Together these used 85 vCPU-minutes."]}}